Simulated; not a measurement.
{"formula": "NaTl2VCl6", "space_group": "C2/m", "property": "band gap", "method": {"name": "HSE06, without phonons or spin–orbit coupling, but for the values that name the coupling", "program": "dft", "known_error": "In our tests on 44 magnetic insulators of 3d metals, HSE06 missed the measured gap, mostly an edge of absorption, by 0.7 eV on average, and was usually too wide."}, "notes": ["Whether the gap is direct is judged in the zone of the magnetic cell, which is twice as large as the crystal's primitive cell and folds its bands.", "Excitations within a partly filled d shell can absorb light far below this gap.", "That is with the moments along c, and is only an estimate, since a magnet's band edges may be other states in the two methods.", "The remaining notes are on the crystal's structure and ground state.", "r²SCAN+U+rVV10 can choose the wrong magnetic order, or give one to a crystal that really has none.", "With a U, an order of the d orbitals can distort a crystal far more than it really does."], "caution": "The crystal's structure or ground state is in some doubt; see the notes after the results.", "structure": {"cell": {"a": 11.993, "b": 6.884, "c": 6.526, "beta": 90.65}, "sites": [["Na", "2a", 0, 0, 0], ["Tl", "4i", 0.3326, 0, 0.6712], ["V", "2c", 0, 0, 0.5], ["Cl", "4i", 0.1633, 0, 0.2893], ["Cl", "8j", 0.0813, 0.2453, 0.7127]], "relaxed_in": "r²SCAN+U+rVV10 (U = 1 eV on V)", "starting_structure": "a calculated one, made by putting other elements into a structure from the Materials Project or the Crystallography Open Database and relaxing it with the learned potential PET-OMat"}, "values": {"band_gap_eV": 2.87, "gap_type": "indirect", "least_direct_gap_eV": 3.0, "band_gap_with_spin_orbit_eV": 2.86, "sizes_of_the_largest_moments_within_atomic_spheres_μB": {"V": 1.75}}, "ground_state": {"method": "r²SCAN+U+rVV10", "program": "dft", "energy_above_hull_meV_per_atom": 19, "band_gap_eV": 1.52, "band_gap_with_spin_orbit_eV": 1.51, "magnetic_order": "antiferromagnetic"}, "notes_on_the_results": {"notes": ["The gap with spin–orbit coupling is HSE06's, less the 0.01 eV that the coupling takes from the gap in r²SCAN+U+rVV10 on this structure.", "The remaining notes are on the crystal's structure and ground state.", "The crystal's relaxation began in space group P-3m1 with 10 atoms in the primitive cell, and didn't keep that symmetry.", "The crystal lies 19 meV per atom above another structure of this formula, one from Alexandria in space group R-3."]}, "run_times": {"this_property": ["HSE06 single point with band energies (20 atoms, 18 k-points, bands at 5 k-points, spin-polarised): 92 s on 16 vCPUs (AMD EPYC)."]}}